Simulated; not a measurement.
{"formula": "Na2BaCuF8", "space_group": "P-1", "property": "electric field gradients and quadrupole couplings", "method": {"name": "r²SCAN", "program": "dft", "known_error": "In our tests on 74 crystals, none a known magnet or with a U, 83 quadrupole couplings lay typically 10% from the measured ones, but small ones can be far off, and in four salts with nearly degenerate d orbitals Fe's Mössbauer splittings were mostly 1.6 to 3 times too large."}, "notes": ["The gradients are for atoms at rest. Vzz is the tensor's principal value of largest size. A coupling is the size of eQVzz/h, for the isotope's tabulated quadrupole moment Q (Stone, IAEA, INDC(NDS)-0833, 2021). A site's number counts its element's sites in the structure's order.", "The gradients are those of the magnetic state, whose order, uneven filling of the orbitals or slight distortion can give a site a gradient or an asymmetry that the structure's symmetry forbids. Where it makes a site's atoms differ, the largest is given. An NQR line leaves out the hyperfine field of that order, which would split it.", "The remaining notes are on the crystal's structure and ground state.", "r²SCAN can choose the wrong magnetic order, or give one to a crystal that really has none."], "caution": "The crystal's structure or ground state is in some doubt; see the notes after the results.", "structure": {"cell": {"a": 4.562, "b": 5.36, "c": 6.716, "alpha": 88.35, "beta": 72.64, "gamma": 83}, "sites": [["Na", "2i", 0.324, 0.5326, 0.3289], ["Ba", "1a", 0, 0, 0], ["Cu", "1f", 0.5, 0, 0.5], ["F", "2i", 0.1731, 0.2535, 0.6151], ["F", "2i", 0.2838, 0.492, 0.0041], ["F", "2i", 0.2617, 0.7471, 0.6303], ["F", "2i", 0.3964, 0.9765, 0.245]], "relaxed_in": "r²SCAN", "starting_structure": "a calculated one from the Alexandria database"}, "values": {"sites": {"Na": {"Vzz_1e21_V_per_m2": 0.99, "asymmetry": 0.57, "isotope": "23Na", "quadrupole_coupling_size_MHz": 2.48, "highest_NQR_line_MHz": 1.3}, "Ba": {"Vzz_1e21_V_per_m2": -9.67, "asymmetry": 0.38, "isotope": "137Ba", "quadrupole_coupling_size_MHz": 55.2, "highest_NQR_line_MHz": 28.2}, "Cu": {"Vzz_1e21_V_per_m2": 3.11, "asymmetry": 0.35, "Vzz_axis": "towards a neighbouring F", "isotope": "63Cu", "quadrupole_coupling_size_MHz": 16.5, "highest_NQR_line_MHz": 8.43}, "F1": {"Vzz_1e21_V_per_m2": 12.7, "asymmetry": 0.26}, "F2": {"Vzz_1e21_V_per_m2": 25.5, "asymmetry": 0.06}, "F3": {"Vzz_1e21_V_per_m2": 12.0, "asymmetry": 0.19}, "F4": {"Vzz_1e21_V_per_m2": 12.3, "asymmetry": 0.08}}}, "ground_state": {"method": "r²SCAN", "program": "dft", "energy_above_hull_meV_per_atom": 17, "magnetic_order": "antiferromagnetic"}, "notes_on_the_results": {"notes": ["By Löwdin's projections, Cu's d orbitals hold 8.80 electrons, and dxy + dx²−y² − (dxz + dyz)/2 − dz² is +0.02, with z along the axis of Vzz. These counts move charge from anions to cations, so they compare only between sites with like neighbours, and to about 0.03 electron. A positive imbalance makes Vzz more positive, but uneven p orbitals, which aren't counted, often outweigh it.", "The remaining notes are on the crystal's structure and ground state.", "A non-collinear magnetic order, of which none was calculated, is likely to be lower.", "Without a U, the gap in r²SCAN of a compound with moments on an open d shell can be several times too narrow."]}, "run_times": {"this_property": ["r²SCAN single point with electric field gradients (24 atoms, 140 k-points, spin-polarised): 48 s on 16 vCPUs (Intel Xeon).", "r²SCAN single point (24 atoms, 140 k-points, spin-polarised): 34 s on 16 vCPUs (Intel Xeon).", "Together these used 22 vCPU-minutes."]}}